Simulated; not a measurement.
{"material": "Zn on GaAs(110)", "family": "semiconductors under one contact", "design": {"semiconductor": "GaAs", "face": "(110)", "contact": "Zn"}, "name": "Zn on GaAs(110)", "semiconductor": "GaAs", "semiconductor_face": "(110)", "contact": "Zn", "contact_structure": "hcp", "contact_space_group": "P6_3/mmc", "spin": "none, so any magnetic order is left out", "terminating_element": null, "segregated_element": null, "method": "Periodic cells of alternating semiconductor and contact, each with two interfaces and its own orientation of the contact, which takes the strain. The learned potential PET-MAD chose each cell's endings and arrangement. Our DFT code then relaxed all but the semiconductor's middle in r²SCAN (PAW, 480 eV). A barrier joins r²SCAN's Fermi level to the bulk's HSE06 band edges through the electrostatic potential in that middle, with spin–orbit coupling in the valence edge. It and the interface energy are means of the cell's two interfaces. The interface energy is against the bulk semiconductor and the strained contact, whose strain energy is the learned potential's, at the chemical potentials given, which are in the middle of any range that is left free, and against the pure element for any added atoms. That with no reservoir has each cell at the potentials that favour it least, of those that the two crystals allow. A relaxation has settled once its forces are under 0.12 eV/Å and the next step promises under 0.03 eV, or once they are under 0.35 eV/Å and two steps have gained under 0.03 eV.", "check_against_measurements": {"summary": "The calculated electron barriers were compared with 84 published values, for cleanly laid metals and a few silicides on 16 semiconductors, and their difference between two semiconductors under one contact was 0.42 eV off (root mean square), or 0.38 eV without two partly finished cases. Diamond, SiC, GaN and ZnO were then set aside, as their barriers had been 0.6 to 1.2 eV off in separate checks of changing the contact, and on the other eleven it was 0.30 eV off, against 0.58 eV for predicting none, with barriers that were 0.16 eV too low on average, and nearly 0.4 eV on ZnS, ZnTe and CdTe. The difference between two contacts on one III–V crystal was worse than predicting none, and so was that between two nitrides or other such compounds on Si or Ge. On Ge, counting a later comparison, six of the seven contacts that were calculated under 0.35 eV measure 0.49 to 0.60. The ordered alloys, InAs, GaSb, AlSb, AlP, BP, BAs, BeTe, CdSe, the polar faces of CdS, compound contacts on any of these but Si and Ge, hole barriers, interface energies and the effect of changing the face are unchecked.", "properties": {"electron barrier": {"bar": "missed, with an error in a change of 0.42 eV, against a bar of 0.40 and 1.50 for predicting no change, once two partly finished cases are counted", "least_change_taken_as_resolved": "0.45 eV"}}, "failed": {"a barrier's change between two contacts on one III–V crystal": "an error in a change of 0.22 eV, against a bar of 0.40 and 0.17 for predicting no change", "a barrier's change between two nitrides or other such compounds on Si or Ge": "an error in a change of 0.36 eV, against a bar of 0.40 and 0.26 for predicting no change"}}, "notes": ["arsenic's chemical potential is against its layers as r²SCAN relaxed them, which lie much further apart than in grey arsenic", "every interface is clean and at 0 K; the search lets the outer 3 to 4 Å of each crystal mix, which for a reactive metal can take up most or all of the contact, as that may be only 11 Å thick", "the search is short and can miss the lowest arrangement, and the barriers have no image lowering or band bending", "the k-mesh is shifted to leave out the zone's centre, so states at a band's very edge aren't sampled; a negative barrier means that the Fermi level lies in the band, and its size is rough", "VASP supplied the band edges' small steps from the k-mesh to the true extrema, and the spin–orbit shift"], "caution": "Some of these results are doubtful; see the notes after them.", "electron_barrier_eV": 0.62, "hole_barrier_eV": 0.6, "hse06_band_gap_eV": 1.23, "interface_energy_J_per_m2": 0.69, "interface_energy_with_no_reservoir_J_per_m2": 0.77, "values_are": "means over the cells", "cells_without_a_result": 0, "barrier_standard_error_eV": 0.08, "barrier_standard_error_is": "from the 0.14 eV by which such a contact's cells usually scatter", "chemical_potentials_against_the_elements_eV": {"Ga": -0.45, "As": -0.45, "Zn": 0.0}, "cells": [{"contact_face": "(0001)", "contact_strains_percent": [5.1, -1.4], "area_angstrom2": 68.2, "formula": "As39Ga38Zn60", "electron_barrier_eV": 0.59, "hole_barrier_eV": 0.63, "interface_energy_J_per_m2": 0.67, "k_mesh": [4, 4, 1], "largest_force_eV_per_angstrom": 0.101, "relaxation_settled": true, "thickest_mixed_layer_angstrom": 0.2, "contact_atoms": 60, "contact_atoms_over_3.6_angstrom_from_the_semiconductors": 42, "structure_from_the_learned_potential": {"lattice_angstrom": [[4.01, 5.671, 0.0], [-8.019, 5.671, 0.0], [-3.967, 1.153, 39.07]], "species": ["Zn", "Zn", "Zn", "Zn", "Zn", "Zn", "Zn", "Zn", "Zn", "Zn", "Zn", "Zn", "Zn", "Zn", "Zn", "Zn", "Zn", "Zn", "Zn", "Ga", "As", "Ga", "Ga", "As", "As", "As", "As", "As", "Ga", "Ga", "Ga", "Ga", "Ga", "Ga", "As", "As", "As", "Ga", "As", "Ga", "As", "Ga", "As", "Ga", "As", "Ga", "As", "Ga", "As", "Ga", "As", "Ga", "As", "Ga", "As", "Ga", "As", "Ga", "As", "Ga", "As", "Ga", "As", "Ga", "As", "Ga", "As", "Ga", "As", "Ga", "As", "Ga", "As", "Ga", "As", "Ga", "As", "Ga", "As", "As", "As", "As", "Ga", "Ga", "Ga", "Ga", "Ga", "Ga", "As", "As", "As", "As", "Zn", "As", "As", "Ga", "Ga", "Zn", "Zn", "Zn", "Zn", "Zn", "Zn", "Zn", "Zn", "Zn", "Zn", "Zn", "Zn", "Zn", "Zn", "Zn", "Zn", "Zn", "Zn", "Zn", "Zn", "Zn", "Zn", "Zn", "Zn", "Zn", "Zn", "Zn", "Zn", "Zn", "Zn", "Zn", "Zn", "Zn", "Zn", "Zn", "Zn", "Zn", "Zn", "Zn", "Zn"], "cartesian_positions_angstrom": [[1.214, 2.367, -16.405], [-2.088, 8.544, -16.391], [0.436, 7.497, -16.326], [2.974, 6.525, -16.256], [-4.322, 6.954, -16.252], [-3.95, 4.34, -16.253], [-1.862, 5.938, -16.225], [-4.618, 9.58, -16.196], [0.98, 4.896, -16.133], [-1.384, 3.419, -16.126], [-6.385, 5.386, -16.021], [-1.094, 7.561, -14.203], [-3.53, 8.378, -14.162], [-5.799, 7.036, -14.13], [-0.618, 5.11, -14.136], [-4.104, 11.14, -14.093], [1.48, 6.909, -14.048], [-0.168, 2.368, -14.067], [-3.349, 5.782, -14.003], [-6.033, 8.424, -12.067], [-3.93, 4.338, -12.117], [-2.054, 2.722, -12.047], [-1.954, 8.591, -12.057], [-4.063, 9.944, -12.005], [-0.025, 4.205, -11.979], [-1.992, 7.135, -10.077], [-6.004, 7.068, -10.034], [1.99, 7.062, -10.011], [-3.977, 5.676, -10.059], [-0.022, 5.683, -9.986], [-4.008, 11.358, -9.967], [-6.018, 8.497, -8.025], [-1.986, 8.513, -8.025], [-2.017, 2.834, -8.013], [-3.999, 4.272, -8.039], [-0.009, 4.239, -8.014], [-4.008, 9.905, -8.009], [-4.01, 5.671, -6.015], [-2.005, 7.088, -6.015], [0.0, 0.0, -6.015], [-6.015, 7.088, -6.015], [0.0, 5.671, -6.015], [-2.005, 1.418, -6.015], [-2.005, 8.506, -4.01], [-4.01, 4.253, -4.01], [2.005, 2.835, -4.01], [-4.01, 9.924, -4.01], [-2.005, 2.835, -4.01], [0.0, 4.253, -4.01], [-4.01, 5.671, -2.005], [-2.005, 7.088, -2.005], [0.0, 0.0, -2.005], [-6.015, 7.088, -2.005], [0.0, 5.671, -2.005], [-2.005, 1.418, -2.005], [-2.005, 8.506, 0.0], [-4.01, 4.253, 0.0], [2.005, 2.835, 0.0], [-4.01, 9.924, 0.0], [-2.005, 2.835, 0.0], [0.0, 4.253, 0.0], [-4.01, 5.671, 2.005], [-2.005, 7.088, 2.005], [0.0, 0.0, 2.005], [-6.015, 7.088, 2.005], [0.0, 5.671, 2.005], [-2.005, 1.418, 2.005], [-2.005, 8.506, 4.01], [-4.01, 4.253, 4.01], [2.005, 2.835, 4.01], [-4.01, 9.924, 4.01], [-2.005, 2.835, 4.01], [0.0, 4.253, 4.01], [-4.01, 5.671, 6.015], [-2.005, 7.088, 6.015], [0.0, 0.0, 6.015], [-6.015, 7.088, 6.015], [0.0, 5.671, 6.015], [-2.005, 1.418, 6.015], [-0.006, 4.236, 8.01], [-4.004, 9.914, 8.014], [-4.02, 4.258, 8.032], [-6.012, 8.506, 8.02], [-2.023, 2.842, 8.02], [-2.0, 8.487, 8.033], [-0.029, 5.696, 9.964], [-4.01, 11.38, 9.969], [-3.999, 5.695, 10.02], [1.985, 7.082, 10.032], [-6.009, 7.099, 10.04], [-2.006, 7.11, 10.069], [-0.037, 4.244, 11.986], [-2.049, 8.622, 11.934], [-4.11, 10.012, 12.01], [-3.91, 4.326, 12.095], [-6.035, 8.484, 12.057], [-2.036, 2.715, 12.097], [-3.144, 5.9, 13.899], [-3.965, 11.312, 14.048], [-0.201, 2.544, 14.093], [-5.77, 7.063, 14.072], [-5.472, 4.5, 14.111], [-0.509, 5.192, 14.16], [-3.614, 8.42, 14.141], [1.561, 6.925, 14.121], [-1.153, 7.595, 14.27], [2.482, 5.47, 16.095], [-2.135, 4.944, 16.092], [-4.641, 6.017, 16.178], [-4.272, 3.429, 16.136], [-2.96, 9.936, 16.169], [-5.18, 8.563, 16.177], [0.341, 3.862, 16.187], [0.683, 1.301, 16.222], [0.177, 6.588, 16.264], [-1.005, 7.656, 18.288], [-5.385, 4.528, 18.34], [-3.906, 11.255, 18.342], [1.619, 6.615, 18.398], [-3.142, 6.077, 18.344], [-5.645, 7.097, 18.415], [-0.273, 2.505, 18.328], [-2.743, 3.47, 18.19], [-3.501, 8.618, 18.291], [1.941, 4.045, 18.33], [-0.65, 5.088, 18.329], [-0.013, 6.467, 20.617], [-0.39, 9.029, 20.579], [-2.925, 10.05, 20.554], [2.527, 5.426, 20.601], [-2.194, 4.908, 20.556], [-4.74, 5.902, 20.671], [0.696, 1.291, 20.556], [-1.847, 2.322, 20.489], [-2.577, 7.465, 20.525], [-5.098, 8.486, 20.54], [0.323, 3.884, 20.575]]}, "structure_relaxed_in_r2scan": {"lattice_angstrom": [[4.01, 5.671, 0.0], [-8.019, 5.671, 0.0], [-3.993, 1.197, 39.049]], "species": ["Zn", "Zn", "Zn", "Zn", "Zn", "Zn", "Zn", "Zn", "Zn", "Zn", "Zn", "Zn", "Zn", "Zn", "Zn", "Zn", "Zn", "Zn", "Zn", "Ga", "As", "Ga", "Ga", "As", "As", "As", "As", "As", "Ga", "Ga", "Ga", "Ga", "Ga", "Ga", "As", "As", "As", "Ga", "As", "Ga", "As", "Ga", "As", "Ga", "As", "Ga", "As", "Ga", "As", "Ga", "As", "Ga", "As", "Ga", "As", "Ga", "As", "Ga", "As", "Ga", "As", "Ga", "As", "Ga", "As", "Ga", "As", "Ga", "As", "Ga", "As", "Ga", "As", "Ga", "As", "Ga", "As", "Ga", "As", "As", "As", "As", "Ga", "Ga", "Ga", "Ga", "Ga", "Ga", "As", "As", "As", "As", "Zn", "As", "As", "Ga", "Ga", "Zn", "Zn", "Zn", "Zn", "Zn", "Zn", "Zn", "Zn", "Zn", "Zn", "Zn", "Zn", "Zn", "Zn", "Zn", "Zn", "Zn", "Zn", "Zn", "Zn", "Zn", "Zn", "Zn", "Zn", "Zn", "Zn", "Zn", "Zn", "Zn", "Zn", "Zn", "Zn", "Zn", "Zn", "Zn", "Zn", "Zn", "Zn", "Zn", "Zn"], "cartesian_positions_angstrom": [[1.237, 2.383, -16.359], [-2.076, 8.569, -16.331], [0.395, 7.504, -16.296], [2.998, 6.508, -16.272], [-4.298, 6.969, -16.276], [-3.951, 4.37, -16.299], [-1.856, 5.924, -16.197], [-4.623, 9.586, -16.212], [0.944, 4.907, -16.144], [-1.395, 3.398, -16.144], [-6.394, 5.418, -16.088], [-1.154, 7.487, -14.151], [-3.581, 8.348, -14.141], [-5.793, 6.986, -14.121], [-0.614, 5.081, -14.114], [-4.008, 11.135, -14.083], [1.472, 6.881, -14.052], [-0.193, 2.356, -14.101], [-3.297, 5.745, -13.976], [-6.019, 8.41, -12.082], [-3.937, 4.342, -12.085], [-2.09, 2.698, -12.044], [-1.945, 8.605, -12.063], [-4.066, 9.942, -11.977], [-0.041, 4.145, -11.963], [-1.982, 7.136, -10.058], [-5.999, 7.069, -10.018], [1.981, 7.046, -9.992], [-3.965, 5.686, -10.05], [-0.025, 5.665, -9.99], [-4.003, 11.365, -9.962], [-6.02, 8.498, -8.03], [-1.985, 8.512, -8.028], [-2.02, 2.827, -8.016], [-3.997, 4.274, -8.027], [-0.015, 4.233, -8.007], [-4.009, 9.907, -8.0], [-4.01, 5.671, -6.015], [-2.005, 7.088, -6.015], [0.0, 0.0, -6.015], [-6.015, 7.088, -6.015], [0.0, 5.671, -6.015], [-2.005, 1.418, -6.015], [-2.005, 8.506, -4.01], [-4.01, 4.253, -4.01], [2.005, 2.835, -4.01], [-4.01, 9.924, -4.01], [-2.005, 2.835, -4.01], [0.0, 4.253, -4.01], [-4.01, 5.671, -2.005], [-2.005, 7.088, -2.005], [0.0, 0.0, -2.005], [-6.015, 7.088, -2.005], [0.0, 5.671, -2.005], [-2.005, 1.418, -2.005], [-2.005, 8.506, 0.0], [-4.01, 4.253, 0.0], [2.005, 2.835, 0.0], [-4.01, 9.924, 0.0], [-2.005, 2.835, 0.0], [0.0, 4.253, 0.0], [-4.01, 5.671, 2.005], [-2.005, 7.088, 2.005], [0.0, 0.0, 2.005], [-6.015, 7.088, 2.005], [0.0, 5.671, 2.005], [-2.005, 1.418, 2.005], [-2.005, 8.506, 4.01], [-4.01, 4.253, 4.01], [2.005, 2.835, 4.01], [-4.01, 9.924, 4.01], [-2.005, 2.835, 4.01], [0.0, 4.253, 4.01], [-4.01, 5.671, 6.015], [-2.005, 7.088, 6.015], [0.0, 0.0, 6.015], [-6.015, 7.088, 6.015], [0.0, 5.671, 6.015], [-2.005, 1.418, 6.015], [-0.011, 4.232, 8.008], [-4.004, 9.912, 8.008], [-4.018, 4.265, 8.028], [-6.014, 8.501, 8.024], [-2.029, 2.835, 8.02], [-1.997, 8.492, 8.03], [-0.028, 5.695, 9.965], [-4.007, 11.383, 9.958], [-3.99, 5.713, 10.023], [1.983, 7.078, 10.018], [-6.009, 7.103, 10.033], [-1.995, 7.127, 10.06], [-0.049, 4.211, 11.966], [-2.022, 8.644, 11.935], [-4.112, 10.008, 11.979], [-3.884, 4.354, 12.077], [-6.024, 8.483, 12.068], [-2.047, 2.704, 12.095], [-3.162, 5.885, 13.928], [-3.973, 11.298, 14.03], [-0.177, 2.534, 14.108], [-5.756, 7.046, 14.073], [-5.457, 4.488, 14.119], [-0.485, 5.181, 14.145], [-3.599, 8.424, 14.147], [1.582, 6.934, 14.132], [-1.181, 7.568, 14.305], [2.462, 5.478, 16.099], [-2.125, 4.972, 16.121], [-4.69, 6.014, 16.203], [-4.246, 3.432, 16.154], [-2.965, 9.946, 16.196], [-5.186, 8.587, 16.162], [0.361, 3.855, 16.195], [0.67, 1.293, 16.222], [0.155, 6.59, 16.256], [-1.065, 7.667, 18.249], [-5.412, 4.536, 18.316], [-3.902, 11.292, 18.367], [1.651, 6.641, 18.373], [-3.173, 6.1, 18.377], [-5.716, 7.13, 18.441], [-0.247, 2.538, 18.344], [-2.735, 3.487, 18.208], [-3.564, 8.626, 18.329], [1.977, 4.079, 18.34], [-0.637, 5.113, 18.346], [-0.029, 6.522, 20.558], [-0.371, 9.066, 20.557], [-2.939, 10.069, 20.531], [2.529, 5.441, 20.591], [-2.201, 4.94, 20.57], [-4.777, 5.928, 20.625], [0.679, 1.339, 20.551], [-1.846, 2.365, 20.504], [-2.579, 7.512, 20.548], [-5.115, 8.5, 20.544], [0.352, 3.939, 20.561]]}}, {"contact_face": "(0001)", "contact_strains_percent": [5.1, -1.4], "area_angstrom2": 68.2, "formula": "As39Ga37Zn62", "electron_barrier_eV": 0.7, "hole_barrier_eV": 0.53, "interface_energy_J_per_m2": 0.69, "k_mesh": [4, 4, 1], "largest_force_eV_per_angstrom": 0.056, "relaxation_settled": true, "thickest_mixed_layer_angstrom": 0.2, "contact_atoms": 62, "contact_atoms_over_3.6_angstrom_from_the_semiconductors": 45, "structure_from_the_learned_potential": {"lattice_angstrom": [[4.01, 5.671, 0.0], [-8.019, 5.671, 0.0], [1.824, -3.364, 39.328]], "species": ["Zn", "Zn", "Zn", "Zn", "Zn", "Zn", "Zn", "Zn", "Zn", "Zn", "Zn", "Zn", "Zn", "Zn", "Zn", "Zn", "Zn", "Zn", "Zn", "As", "Ga", "As", "Zn", "Ga", "As", "As", "As", "As", "Ga", "Ga", "Ga", "Ga", "Ga", "Ga", "As", "As", "As", "Ga", "As", "Ga", "As", "Ga", "As", "Ga", "As", "Ga", "As", "Ga", "As", "Ga", "As", "Ga", "As", "Ga", "As", "Ga", "As", "Ga", "As", "Ga", "As", "Ga", "As", "Ga", "As", "Ga", "As", "Ga", "As", "Ga", "As", "Ga", "As", "Ga", "As", "Ga", "As", "Ga", "As", "As", "As", "As", "Ga", "Ga", "Ga", "Ga", "Ga", "Ga", "As", "As", "As", "Zn", "As", "As", "Ga", "As", "Ga", "Zn", "Zn", "Zn", "Zn", "Zn", "Zn", "Zn", "Zn", "Zn", "Zn", "Zn", "Zn", "Zn", "Zn", "Zn", "Zn", "Zn", "Zn", "Zn", "Zn", "Zn", "Zn", "Zn", "Zn", "Zn", "Zn", "Zn", "Zn", "Zn", "Zn", "Zn", "Zn", "Zn", "Zn", "Zn", "Zn", "Zn", "Zn", "Zn", "Zn", "Zn"], "cartesian_positions_angstrom": [[1.131, 7.812, -16.422], [-1.419, 7.223, -16.446], [-5.879, 8.781, -16.394], [-3.997, 6.79, -16.298], [-4.722, 4.127, -16.235], [0.409, 5.115, -16.162], [-3.28, 9.332, -16.183], [-6.51, 6.124, -16.151], [2.992, 5.701, -16.058], [-0.388, 2.626, -16.098], [-2.12, 4.65, -15.929], [-5.45, 7.462, -14.22], [-2.745, 7.569, -14.18], [1.95, 6.966, -14.115], [-0.234, 8.319, -14.149], [1.988, 4.328, -14.042], [-3.945, 5.368, -14.078], [-0.837, 5.796, -13.897], [-7.567, 6.086, -13.746], [-0.053, 4.308, -12.136], [-1.971, 2.722, -12.082], [-3.962, 10.036, -12.051], [-6.006, 8.518, -12.013], [-2.001, 8.551, -11.977], [-3.953, 4.24, -11.951], [-6.025, 7.135, -10.053], [2.013, 7.067, -10.028], [-1.996, 7.086, -10.03], [0.004, 5.652, -10.059], [-3.986, 11.358, -9.987], [-4.033, 5.735, -9.967], [-2.001, 2.831, -8.027], [-6.011, 8.506, -8.022], [-2.003, 8.509, -8.016], [0.0, 4.253, -8.036], [-4.007, 4.25, -8.016], [-4.004, 9.92, -8.009], [-4.01, 5.671, -6.015], [-2.005, 7.088, -6.015], [0.0, 0.0, -6.015], [-6.015, 7.088, -6.015], [0.0, 5.671, -6.015], [-2.005, 1.418, -6.015], [-2.005, 8.506, -4.01], [-4.01, 4.253, -4.01], [2.005, 2.835, -4.01], [-4.01, 9.924, -4.01], [-2.005, 2.835, -4.01], [0.0, 4.253, -4.01], [-4.01, 5.671, -2.005], [-2.005, 7.088, -2.005], [0.0, 0.0, -2.005], [-6.015, 7.088, -2.005], [0.0, 5.671, -2.005], [-2.005, 1.418, -2.005], [-2.005, 8.506, 0.0], [-4.01, 4.253, 0.0], [2.005, 2.835, 0.0], [-4.01, 9.924, 0.0], [-2.005, 2.835, 0.0], [0.0, 4.253, 0.0], [-4.01, 5.671, 2.005], [-2.005, 7.088, 2.005], [0.0, 0.0, 2.005], [-6.015, 7.088, 2.005], [0.0, 5.671, 2.005], [-2.005, 1.418, 2.005], [-2.005, 8.506, 4.01], [-4.01, 4.253, 4.01], [2.005, 2.835, 4.01], [-4.01, 9.924, 4.01], [-2.005, 2.835, 4.01], [0.0, 4.253, 4.01], [-4.01, 5.671, 6.015], [-2.005, 7.088, 6.015], [0.0, 0.0, 6.015], [-6.015, 7.088, 6.015], [0.0, 5.671, 6.015], [-2.005, 1.418, 6.015], [-0.015, 4.243, 8.014], [-4.003, 4.253, 8.02], [-4.009, 9.923, 8.029], [-2.006, 8.522, 8.011], [-2.011, 2.816, 8.02], [-6.015, 8.505, 8.03], [-0.005, 5.718, 9.968], [-4.016, 11.362, 10.017], [-4.011, 5.666, 10.026], [2.003, 7.083, 10.022], [-2.03, 7.123, 10.043], [-6.006, 7.09, 10.053], [-1.967, 2.878, 11.902], [0.047, 4.269, 11.97], [-3.98, 4.291, 12.074], [-2.013, 8.538, 12.041], [-4.096, 10.05, 12.126], [-5.99, 8.432, 12.111], [2.82, 5.957, 13.805], [-3.927, 5.953, 13.845], [-0.031, 5.544, 13.999], [-0.424, 2.753, 14.108], [0.976, 7.857, 14.132], [-2.413, 10.124, 14.134], [-6.223, 7.122, 14.188], [-1.811, 7.468, 14.226], [1.604, 4.734, 15.86], [-4.678, 8.392, 16.297], [-5.389, 5.781, 16.161], [-2.844, 6.277, 16.179], [-3.562, 3.769, 16.248], [-0.987, 4.301, 16.194], [-3.972, 10.997, 16.179], [-0.27, 6.879, 16.258], [0.817, 2.245, 16.419], [-2.154, 8.865, 16.395], [-1.738, 1.769, 16.468], [-1.428, 5.921, 18.473], [-2.152, 3.367, 18.598], [1.113, 6.424, 18.56], [-3.247, 7.974, 18.649], [-3.981, 5.419, 18.447], [-0.684, 8.494, 18.591], [-5.085, 10.048, 18.472], [-5.784, 7.478, 18.659], [-6.529, 4.876, 18.47], [0.419, 3.852, 18.5], [-0.331, 1.262, 18.618], [-0.302, 6.918, 20.834], [-1.061, 4.39, 20.716], [-1.719, 1.784, 20.921], [-2.151, 8.98, 20.94], [-2.858, 6.392, 20.805], [-3.623, 3.812, 20.788], [-3.94, 11.029, 20.721], [-4.66, 8.422, 20.902], [-5.434, 5.846, 20.739], [1.522, 4.875, 20.725], [0.807, 2.241, 20.856]]}, "structure_relaxed_in_r2scan": {"lattice_angstrom": [[4.01, 5.671, 0.0], [-8.019, 5.671, 0.0], [1.85, -3.345, 39.303]], "species": ["Zn", "Zn", "Zn", "Zn", "Zn", "Zn", "Zn", "Zn", "Zn", "Zn", "Zn", "Zn", "Zn", "Zn", "Zn", "Zn", "Zn", "Zn", "Zn", "As", "Ga", "As", "Zn", "Ga", "As", "As", "As", "As", "Ga", "Ga", "Ga", "Ga", "Ga", "Ga", "As", "As", "As", "Ga", "As", "Ga", "As", "Ga", "As", "Ga", "As", "Ga", "As", "Ga", "As", "Ga", "As", "Ga", "As", "Ga", "As", "Ga", "As", "Ga", "As", "Ga", "As", "Ga", "As", "Ga", "As", "Ga", "As", "Ga", "As", "Ga", "As", "Ga", "As", "Ga", "As", "Ga", "As", "Ga", "As", "As", "As", "As", "Ga", "Ga", "Ga", "Ga", "Ga", "Ga", "As", "As", "As", "Zn", "As", "As", "Ga", "As", "Ga", "Zn", "Zn", "Zn", "Zn", "Zn", "Zn", "Zn", "Zn", "Zn", "Zn", "Zn", "Zn", "Zn", "Zn", "Zn", "Zn", "Zn", "Zn", "Zn", "Zn", "Zn", "Zn", "Zn", "Zn", "Zn", "Zn", "Zn", "Zn", "Zn", "Zn", "Zn", "Zn", "Zn", "Zn", "Zn", "Zn", "Zn", "Zn", "Zn", "Zn", "Zn"], "cartesian_positions_angstrom": [[1.119, 7.819, -16.396], [-1.44, 7.227, -16.446], [-5.873, 8.774, -16.346], [-4.02, 6.773, -16.283], [-4.724, 4.128, -16.285], [0.421, 5.129, -16.181], [-3.292, 9.319, -16.131], [-6.527, 6.117, -16.113], [2.994, 5.675, -16.096], [-0.394, 2.621, -16.146], [-2.117, 4.68, -15.985], [-5.432, 7.41, -14.164], [-2.756, 7.568, -14.17], [1.926, 6.949, -14.128], [-0.251, 8.276, -14.155], [1.982, 4.33, -14.012], [-3.843, 5.342, -14.063], [-0.818, 5.742, -13.945], [-7.65, 6.125, -13.751], [-0.051, 4.322, -12.118], [-1.932, 2.696, -12.09], [-3.952, 10.058, -12.039], [-5.986, 8.528, -11.981], [-2.009, 8.566, -11.977], [-3.934, 4.199, -11.94], [-6.012, 7.132, -10.029], [2.021, 7.069, -10.006], [-1.992, 7.088, -10.026], [0.014, 5.659, -10.05], [-3.975, 11.364, -9.978], [-4.02, 5.73, -9.974], [-1.999, 2.835, -8.024], [-6.004, 8.512, -8.016], [-2.001, 8.511, -8.016], [0.005, 4.255, -8.028], [-4.003, 4.253, -8.017], [-3.999, 9.924, -8.003], [-4.01, 5.671, -6.015], [-2.005, 7.088, -6.015], [0.0, 0.0, -6.015], [-6.015, 7.088, -6.015], [0.0, 5.671, -6.015], [-2.005, 1.418, -6.015], [-2.005, 8.506, -4.01], [-4.01, 4.253, -4.01], [2.005, 2.835, -4.01], [-4.01, 9.924, -4.01], [-2.005, 2.835, -4.01], [0.0, 4.253, -4.01], [-4.01, 5.671, -2.005], [-2.005, 7.088, -2.005], [0.0, 0.0, -2.005], [-6.015, 7.088, -2.005], [0.0, 5.671, -2.005], [-2.005, 1.418, -2.005], [-2.005, 8.506, 0.0], [-4.01, 4.253, 0.0], [2.005, 2.835, 0.0], [-4.01, 9.924, 0.0], [-2.005, 2.835, 0.0], [0.0, 4.253, 0.0], [-4.01, 5.671, 2.005], [-2.005, 7.088, 2.005], [0.0, 0.0, 2.005], [-6.015, 7.088, 2.005], [0.0, 5.671, 2.005], [-2.005, 1.418, 2.005], [-2.005, 8.506, 4.01], [-4.01, 4.253, 4.01], [2.005, 2.835, 4.01], [-4.01, 9.924, 4.01], [-2.005, 2.835, 4.01], [0.0, 4.253, 4.01], [-4.01, 5.671, 6.015], [-2.005, 7.088, 6.015], [0.0, 0.0, 6.015], [-6.015, 7.088, 6.015], [0.0, 5.671, 6.015], [-2.005, 1.418, 6.015], [-0.018, 4.248, 8.01], [-4.003, 4.258, 8.017], [-4.013, 9.924, 8.023], [-2.005, 8.523, 8.01], [-2.014, 2.821, 8.019], [-6.021, 8.507, 8.029], [-0.004, 5.713, 9.974], [-4.023, 11.363, 10.011], [-4.013, 5.67, 10.022], [1.996, 7.085, 10.013], [-2.026, 7.118, 10.025], [-6.016, 7.087, 10.033], [-1.993, 2.878, 11.906], [0.041, 4.237, 11.962], [-3.981, 4.306, 12.071], [-2.0, 8.551, 12.025], [-4.111, 10.036, 12.097], [-6.001, 8.412, 12.114], [2.894, 5.866, 13.874], [-3.97, 5.925, 13.884], [0.054, 5.523, 13.992], [-0.446, 2.69, 14.118], [1.017, 7.831, 14.165], [-2.446, 10.138, 14.114], [-6.242, 7.102, 14.196], [-1.8, 7.426, 14.188], [1.599, 4.835, 16.014], [-4.692, 8.419, 16.235], [-5.359, 5.773, 16.191], [-2.838, 6.249, 16.165], [-3.574, 3.771, 16.265], [-1.014, 4.3, 16.235], [-3.934, 10.987, 16.207], [-0.281, 6.874, 16.257], [0.808, 2.272, 16.398], [-2.164, 8.875, 16.342], [-1.747, 1.795, 16.502], [-1.418, 5.949, 18.548], [-2.163, 3.416, 18.581], [1.094, 6.467, 18.574], [-3.247, 7.96, 18.594], [-3.966, 5.424, 18.506], [-0.678, 8.477, 18.565], [-5.088, 10.022, 18.484], [-5.773, 7.427, 18.624], [-6.507, 4.841, 18.476], [0.41, 3.858, 18.532], [-0.33, 1.228, 18.593], [-0.312, 6.935, 20.843], [-1.072, 4.385, 20.724], [-1.734, 1.815, 20.828], [-2.137, 8.976, 20.857], [-2.872, 6.429, 20.81], [-3.624, 3.831, 20.779], [-3.952, 11.02, 20.718], [-4.66, 8.433, 20.862], [-5.444, 5.842, 20.748], [1.528, 4.885, 20.72], [0.8, 2.238, 20.833]]}}, {"contact_face": "(0001)", "contact_strains_percent": [1.7, -0.4], "area_angstrom2": 90.9, "formula": "As56Ga54Zn82", "electron_barrier_eV": 0.58, "hole_barrier_eV": 0.64, "interface_energy_J_per_m2": 0.72, "rough_electron_barriers_at_the_semiconductors_upper_and_lower_faces_from_the_field_in_its_middle_eV": [0.67, 0.5], "k_mesh": [4, 2, 1], "largest_force_eV_per_angstrom": 0.089, "relaxation_settled": true, "thickest_mixed_layer_angstrom": 0.4, "contact_atoms": 82, "contact_atoms_over_3.6_angstrom_from_the_semiconductors": 60, "structure_from_the_learned_potential": {"lattice_angstrom": [[-8.019, 0.0, 0.0], [-4.01, -11.341, 0.0], [-3.685, -5.272, 41.072]], "species": ["Zn", "Zn", "Zn", "Zn", "Zn", "Zn", "Zn", "Zn", "Zn", "Zn", "Zn", "Zn", "Zn", "Zn", "Zn", "Zn", "Zn", "Zn", "Zn", "Zn", "Zn", "Zn", "Zn", "Zn", "Zn", "As", "Ga", "Ga", "As", "As", "Ga", "As", "Ga", "Ga", "Ga", "As", "Ga", "As", "As", "Ga", "As", "As", "As", "As", "As", "Ga", "Ga", "Ga", "Ga", "Ga", "Ga", "Ga", "Ga", "As", "As", "As", "As", "Ga", "As", "Ga", "As", "Ga", "As", "Ga", "As", "Ga", "As", "Ga", "As", "Ga", "As", "Ga", "As", "Ga", "As", "Ga", "As", "Ga", "As", "Ga", "As", "Ga", "As", "Ga", "As", "Ga", "As", "Ga", "As", "Ga", "As", "Ga", "As", "Ga", "As", "Ga", "As", "Ga", "As", "Ga", "As", "Ga", "As", "Ga", "As", "Ga", "As", "Ga", "As", "Ga", "As", "Ga", "As", "As", "As", "As", "As", "Ga", "Ga", "Ga", "Ga", "Ga", "Ga", "Ga", "As", "Ga", "As", "As", "As", "Ga", "As", "As", "As", "Zn", "Ga", "Zn", "As", "Zn", "Zn", "Zn", "Zn", "Zn", "Zn", "Zn", "Zn", "Zn", "Zn", "Zn", "Zn", "Zn", "Zn", "Zn", "Zn", "Zn", "Zn", "Zn", "Zn", "Zn", "Zn", "Zn", "Zn", "Zn", "Zn", "Zn", "Zn", "Zn", "Zn", "Zn", "Zn", "Zn", "Zn", "Zn", "Zn", "Zn", "Zn", "Zn", "Zn", "Zn", "Zn", "Zn", "Zn", "Zn", "Zn", "Zn", "Zn", "Zn", "Zn", "Zn", "Zn", "Zn", "Zn", "Zn"], "cartesian_positions_angstrom": [[-3.325, -0.481, -18.23], [-5.884, -9.559, -18.219], [-0.609, -0.439, -18.197], [-1.995, -2.701, -18.024], [-7.268, -7.304, -18.052], [-6.0, -0.48, -18.152], [-8.655, -5.059, -18.031], [-3.319, -5.052, -18.014], [-9.99, -7.28, -18.012], [-8.721, -9.592, -18.048], [-11.305, -9.603, -18.038], [-4.685, -7.3, -17.961], [-5.996, -5.037, -17.796], [-7.358, -2.736, -17.916], [-4.68, -2.736, -17.913], [-7.098, -10.396, -16.142], [-0.68, -1.588, -15.912], [-8.692, -8.092, -15.85], [-3.285, -8.057, -15.846], [-3.607, -1.589, -15.854], [-4.115, -4.153, -15.736], [-7.951, -4.139, -15.727], [-6.146, -1.972, -15.612], [-5.96, -8.067, -15.599], [-10.008, -5.778, -15.576], [-2.038, -3.278, -14.56], [-7.521, -6.373, -14.346], [-4.474, -6.365, -14.323], [-10.017, -9.722, -14.166], [-6.026, -4.237, -14.098], [-7.851, -0.087, -14.149], [-5.92, -10.016, -13.93], [-4.129, -0.02, -13.969], [-1.972, -2.698, -12.125], [-10.033, -8.507, -12.033], [-8.004, -7.118, -12.044], [-6.026, -2.866, -11.967], [-4.038, -7.116, -12.022], [-7.942, -1.355, -12.027], [-6.024, -8.555, -11.919], [-4.055, -1.402, -11.976], [-1.995, -4.224, -10.146], [-10.024, -9.903, -10.012], [-6.012, -4.273, -9.996], [-6.01, -9.98, -9.958], [-8.02, -5.661, -10.061], [-3.997, -5.649, -10.055], [-7.987, -0.004, -9.984], [-4.035, 0.007, -9.965], [-2.0, -2.859, -8.055], [-10.022, -8.491, -8.007], [-6.011, -8.492, -8.007], [-6.015, -2.837, -7.999], [-8.022, -7.074, -8.038], [-4.001, -7.07, -8.037], [-8.017, -1.436, -8.006], [-4.009, -1.44, -8.002], [-8.019, -5.671, -6.015], [-10.024, -9.924, -6.015], [-4.01, -5.671, -6.015], [-6.015, -9.924, -6.015], [-4.01, 0.0, -6.015], [-6.015, -4.253, -6.015], [0.0, 0.0, -6.015], [-2.005, -4.253, -6.015], [-6.015, -2.835, -4.01], [-8.019, -7.088, -4.01], [-2.005, -2.835, -4.01], [-4.01, -7.088, -4.01], [-6.015, -8.506, -4.01], [-4.01, -1.418, -4.01], [-10.024, -8.506, -4.01], [-8.019, -1.418, -4.01], [-4.01, 0.0, -2.005], [-6.015, -4.253, -2.005], [0.0, 0.0, -2.005], [-2.005, -4.253, -2.005], [-4.01, -5.671, -2.005], [-6.015, -9.924, -2.005], [-8.019, -5.671, -2.005], [-10.024, -9.924, -2.005], [-6.015, -8.506, 0.0], [-4.01, -1.418, 0.0], [-10.024, -8.506, 0.0], [-8.019, -1.418, 0.0], [-2.005, -2.835, 0.0], [-4.01, -7.088, 0.0], [-6.015, -2.835, 0.0], [-8.019, -7.088, 0.0], [-4.01, -5.671, 2.005], [-6.015, -9.924, 2.005], [-8.019, -5.671, 2.005], [-10.024, -9.924, 2.005], [0.0, 0.0, 2.005], [-2.005, -4.253, 2.005], [-4.01, 0.0, 2.005], [-6.015, -4.253, 2.005], [-2.005, -2.835, 4.01], [-4.01, -7.088, 4.01], [-6.015, -2.835, 4.01], [-8.019, -7.088, 4.01], [-10.024, -8.506, 4.01], [-8.019, -1.418, 4.01], [-6.015, -8.506, 4.01], [-4.01, -1.418, 4.01], [0.0, 0.0, 6.015], [-2.005, -4.253, 6.015], [-4.01, 0.0, 6.015], [-6.015, -4.253, 6.015], [-8.019, -5.671, 6.015], [-10.024, -9.924, 6.015], [-4.01, -5.671, 6.015], [-6.015, -9.924, 6.015], [-8.03, -7.125, 7.976], [-4.019, -7.076, 8.006], [-8.025, -1.43, 8.021], [-3.998, -1.402, 8.094], [-10.05, -8.488, 7.975], [-6.007, -8.492, 7.986], [-6.01, -2.827, 8.03], [-2.006, -2.849, 8.057], [-8.028, -5.684, 9.923], [-8.068, 0.007, 9.999], [-4.014, -5.656, 9.999], [-10.05, -9.935, 9.958], [-3.969, 0.1, 10.082], [-6.03, -4.265, 10.003], [-5.98, -9.827, 10.032], [-2.004, -4.269, 10.082], [-10.066, -8.525, 11.902], [-7.932, -7.084, 11.993], [-3.97, -7.004, 12.042], [-8.142, -1.307, 12.125], [-6.712, -3.38, 12.107], [-5.888, -8.567, 12.174], [-1.542, -3.486, 12.335], [-4.066, -0.47, 12.537], [-3.929, -2.865, 13.273], [-7.955, -5.19, 13.644], [-4.259, -10.426, 13.62], [-6.187, -1.245, 13.666], [-3.562, -5.363, 13.775], [-1.929, -1.275, 13.874], [-9.676, -9.994, 13.899], [-6.811, -10.08, 13.922], [-9.473, -7.327, 14.08], [-5.798, -4.09, 14.238], [-1.723, -3.89, 14.918], [-5.642, -6.467, 15.668], [-6.966, 0.259, 15.839], [-4.31, -8.72, 16.088], [-5.603, -11.023, 16.039], [-8.308, -11.037, 16.039], [-5.662, -2.08, 16.023], [-6.903, -8.72, 16.134], [-2.966, -6.543, 16.047], [-8.36, -1.974, 16.115], [-3.0, -1.966, 16.157], [-8.235, -6.577, 16.153], [-4.141, -4.278, 16.159], [-9.65, -8.779, 16.26], [-7.295, -4.28, 16.204], [-4.295, -10.299, 18.329], [-2.974, -8.042, 18.497], [-9.65, -5.73, 18.228], [-8.343, -3.461, 18.437], [-6.97, -1.2, 18.314], [-9.658, -10.292, 18.433], [-8.289, -8.057, 18.456], [-6.964, -5.762, 18.364], [-5.654, -3.487, 18.396], [-4.333, -1.202, 18.358], [-6.968, -10.296, 18.44], [-5.627, -8.032, 18.52], [-4.308, -5.774, 18.315], [-2.944, -3.478, 18.354], [-1.645, -1.207, 18.416], [-5.641, -11.05, 20.697], [-4.308, -8.79, 20.817], [-2.981, -6.517, 20.626], [-1.654, -4.254, 20.554], [-8.322, -1.966, 20.716], [-10.985, -11.042, 20.67], [-9.665, -8.788, 20.914], [-8.345, -6.517, 20.613], [-7.009, -4.221, 20.667], [-5.64, -1.951, 20.674], [-8.343, -11.048, 20.753], [-7.002, -8.793, 20.8], [-5.65, -6.496, 20.658], [-4.282, -4.231, 20.61], [-2.976, -1.968, 20.722]]}, "structure_relaxed_in_r2scan": {"lattice_angstrom": [[-8.019, 0.0, 0.0], [-4.01, -11.341, 0.0], [-3.715, -5.27, 40.974]], "species": ["Zn", "Zn", "Zn", "Zn", "Zn", "Zn", "Zn", "Zn", "Zn", "Zn", "Zn", "Zn", "Zn", "Zn", "Zn", "Zn", "Zn", "Zn", "Zn", "Zn", "Zn", "Zn", "Zn", "Zn", "Zn", "As", "Ga", "Ga", "As", "As", "Ga", "As", "Ga", "Ga", "Ga", "As", "Ga", "As", "As", "Ga", "As", "As", "As", "As", "As", "Ga", "Ga", "Ga", "Ga", "Ga", "Ga", "Ga", "Ga", "As", "As", "As", "As", "Ga", "As", "Ga", "As", "Ga", "As", "Ga", "As", "Ga", "As", "Ga", "As", "Ga", "As", "Ga", "As", "Ga", "As", "Ga", "As", "Ga", "As", "Ga", "As", "Ga", "As", "Ga", "As", "Ga", "As", "Ga", "As", "Ga", "As", "Ga", "As", "Ga", "As", "Ga", "As", "Ga", "As", "Ga", "As", "Ga", "As", "Ga", "As", "Ga", "As", "Ga", "As", "Ga", "As", "Ga", "As", "As", "As", "As", "As", "Ga", "Ga", "Ga", "Ga", "Ga", "Ga", "Ga", "As", "Ga", "As", "As", "As", "Ga", "As", "As", "As", "Zn", "Ga", "Zn", "As", "Zn", "Zn", "Zn", "Zn", "Zn", "Zn", "Zn", "Zn", "Zn", "Zn", "Zn", "Zn", "Zn", "Zn", "Zn", "Zn", "Zn", "Zn", "Zn", "Zn", "Zn", "Zn", "Zn", "Zn", "Zn", "Zn", "Zn", "Zn", "Zn", "Zn", "Zn", "Zn", "Zn", "Zn", "Zn", "Zn", "Zn", "Zn", "Zn", "Zn", "Zn", "Zn", "Zn", "Zn", "Zn", "Zn", "Zn", "Zn", "Zn", "Zn", "Zn", "Zn", "Zn", "Zn", "Zn"], "cartesian_positions_angstrom": [[-3.302, -0.483, -18.219], [-5.89, -9.561, -18.194], [-0.608, -0.43, -18.124], [-1.962, -2.703, -18.037], [-7.261, -7.307, -18.019], [-5.99, -0.481, -18.089], [-8.647, -5.058, -17.996], [-3.3, -5.054, -17.997], [-9.979, -7.312, -18.006], [-8.688, -9.598, -18.088], [-11.3, -9.614, -18.041], [-4.675, -7.315, -17.948], [-5.984, -5.057, -17.885], [-7.34, -2.746, -17.902], [-4.658, -2.743, -17.959], [-7.136, -10.392, -16.15], [-0.599, -1.631, -15.878], [-8.702, -8.13, -15.849], [-3.274, -8.06, -15.841], [-3.589, -1.588, -15.875], [-4.11, -4.11, -15.735], [-7.927, -4.098, -15.706], [-6.082, -2.122, -15.686], [-5.978, -8.057, -15.626], [-9.978, -5.78, -15.642], [-2.033, -3.293, -14.543], [-7.566, -6.37, -14.377], [-4.444, -6.377, -14.341], [-10.065, -9.752, -14.162], [-6.005, -4.299, -14.069], [-7.953, -0.052, -14.167], [-5.983, -9.969, -13.898], [-4.144, -0.025, -13.991], [-1.978, -2.704, -12.114], [-10.046, -8.515, -12.046], [-8.036, -7.09, -12.048], [-6.031, -2.859, -11.98], [-4.038, -7.106, -12.02], [-7.959, -1.35, -12.034], [-6.047, -8.514, -11.908], [-4.057, -1.399, -11.976], [-2.006, -4.215, -10.13], [-10.029, -9.898, -10.013], [-6.023, -4.264, -9.999], [-6.015, -9.971, -9.964], [-8.036, -5.655, -10.061], [-4.005, -5.643, -10.055], [-7.99, -0.007, -9.995], [-4.043, 0.009, -9.974], [-2.005, -2.854, -8.054], [-10.025, -8.49, -8.012], [-6.015, -8.492, -8.011], [-6.02, -2.836, -8.004], [-8.026, -7.071, -8.038], [-4.005, -7.068, -8.038], [-8.022, -1.43, -8.006], [-4.013, -1.435, -8.002], [-8.019, -5.671, -6.015], [-10.024, -9.924, -6.015], [-4.01, -5.671, -6.015], [-6.015, -9.924, -6.015], [-4.01, 0.0, -6.015], [-6.015, -4.253, -6.015], [0.0, 0.0, -6.015], [-2.005, -4.253, -6.015], [-6.015, -2.835, -4.01], [-8.019, -7.088, -4.01], [-2.005, -2.835, -4.01], [-4.01, -7.088, -4.01], [-6.015, -8.506, -4.01], [-4.01, -1.418, -4.01], [-10.024, -8.506, -4.01], [-8.019, -1.418, -4.01], [-4.01, 0.0, -2.005], [-6.015, -4.253, -2.005], [0.0, 0.0, -2.005], [-2.005, -4.253, -2.005], [-4.01, -5.671, -2.005], [-6.015, -9.924, -2.005], [-8.019, -5.671, -2.005], [-10.024, -9.924, -2.005], [-6.015, -8.506, 0.0], [-4.01, -1.418, 0.0], [-10.024, -8.506, 0.0], [-8.019, -1.418, 0.0], [-2.005, -2.835, 0.0], [-4.01, -7.088, 0.0], [-6.015, -2.835, 0.0], [-8.019, -7.088, 0.0], [-4.01, -5.671, 2.005], [-6.015, -9.924, 2.005], [-8.019, -5.671, 2.005], [-10.024, -9.924, 2.005], [0.0, 0.0, 2.005], [-2.005, -4.253, 2.005], [-4.01, 0.0, 2.005], [-6.015, -4.253, 2.005], [-2.005, -2.835, 4.01], [-4.01, -7.088, 4.01], [-6.015, -2.835, 4.01], [-8.019, -7.088, 4.01], [-10.024, -8.506, 4.01], [-8.019, -1.418, 4.01], [-6.015, -8.506, 4.01], [-4.01, -1.418, 4.01], [0.0, 0.0, 6.015], [-2.005, -4.253, 6.015], [-4.01, 0.0, 6.015], [-6.015, -4.253, 6.015], [-8.019, -5.671, 6.015], [-10.024, -9.924, 6.015], [-4.01, -5.671, 6.015], [-6.015, -9.924, 6.015], [-8.029, -7.123, 7.974], [-4.02, -7.068, 8.006], [-8.029, -1.422, 8.017], [-4.002, -1.394, 8.087], [-10.054, -8.49, 7.988], [-6.003, -8.491, 7.994], [-6.012, -2.822, 8.038], [-2.013, -2.846, 8.062], [-8.034, -5.656, 9.911], [-8.077, 0.018, 9.995], [-4.018, -5.652, 10.011], [-10.051, -9.929, 9.969], [-3.968, 0.106, 10.074], [-6.03, -4.249, 10.01], [-5.986, -9.812, 10.039], [-2.016, -4.252, 10.074], [-10.049, -8.5, 11.924], [-7.95, -7.047, 11.965], [-3.98, -7.007, 12.047], [-8.163, -1.325, 12.093], [-6.732, -3.393, 12.137], [-5.93, -8.535, 12.198], [-1.565, -3.507, 12.366], [-4.091, -0.446, 12.534], [-3.914, -2.881, 13.236], [-7.959, -5.166, 13.639], [-4.211, -10.572, 13.704], [-6.202, -1.255, 13.663], [-3.574, -5.374, 13.795], [-1.952, -1.27, 13.848], [-9.673, -10.034, 13.883], [-6.762, -10.122, 13.895], [-9.447, -7.354, 14.122], [-5.785, -4.042, 14.267], [-1.732, -3.926, 14.954], [-5.644, -6.445, 15.84], [-6.929, 0.266, 15.907], [-4.295, -8.707, 16.151], [-5.574, -11.02, 15.997], [-8.274, -11.031, 16.07], [-5.647, -2.064, 16.044], [-6.898, -8.712, 16.11], [-2.93, -6.524, 16.092], [-8.349, -2.005, 16.117], [-2.995, -1.976, 16.17], [-8.256, -6.58, 16.216], [-4.124, -4.264, 16.14], [-9.652, -8.789, 16.25], [-7.296, -4.293, 16.19], [-4.301, -10.304, 18.33], [-2.985, -8.044, 18.489], [-9.656, -5.738, 18.275], [-8.345, -3.459, 18.425], [-6.972, -1.2, 18.324], [-9.664, -10.309, 18.399], [-8.291, -8.072, 18.436], [-6.965, -5.772, 18.371], [-5.657, -3.497, 18.377], [-4.33, -1.218, 18.39], [-6.965, -10.309, 18.381], [-5.622, -8.041, 18.471], [-4.311, -5.782, 18.318], [-2.939, -3.48, 18.365], [-1.636, -1.208, 18.365], [-5.646, -11.07, 20.628], [-4.314, -8.814, 20.775], [-2.982, -6.532, 20.63], [-1.644, -4.273, 20.562], [-8.316, -1.971, 20.694], [-10.993, -11.039, 20.648], [-9.662, -8.801, 20.781], [-8.345, -6.523, 20.593], [-7.002, -4.23, 20.611], [-5.643, -1.961, 20.641], [-8.344, -11.058, 20.734], [-6.99, -8.815, 20.725], [-5.629, -6.506, 20.611], [-4.275, -4.231, 20.565], [-2.96, -1.979, 20.676]]}}], "notes_on_the_results": {"notes": ["the search could add or remove atoms at the chemical potentials given, as if from a reservoir, and the interface energy includes what that gained; had the two crystals been their only source, with pure elements left over, the same cells would give 0.77 J/m², or less if those elements reacted in turn", "the learned potential has this contact's own cell up to 12% from r²SCAN's, so its choice of cells, and the strain energy that the interface energy rests on, are less sure", "the calculated gap is 0.2 to 0.4 eV narrower than the measured one"]}, "run_times": ["structure search with the learned potential PET-MAD, 3 runs (137 to 192 atoms): 768 to 899 s each on 16 vCPUs (AMD EPYC).", "r²SCAN relaxation in our DFT code, 2 runs (137 to 138 atoms): 126 to 155 s each on 16 vCPUs (AMD EPYC).", "r²SCAN single point in our DFT code (137 atoms): 2,454 s on 16 vCPUs (Intel Xeon).", "r²SCAN single point in our DFT code, 2 runs (138 to 192 atoms): 187 to 191 s each on 60 vCPUs (AMD EPYC).", "r²SCAN relaxation in our DFT code (192 atoms): 174 s on 60 vCPUs (AMD EPYC)."]}